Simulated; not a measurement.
{"formula": "CdZnO2", "space_group": "Pna2_1", "property": "point defect", "of": {"defect": "Zn on Cd's site"}, "method": {"name": "HSE06 supercell at one k-point, with the atoms held where r²SCAN left them after a search in PBEsol, and corrected for its size", "program": "VASP 6.6.1, with our DFT code for the band gap and the permittivities, and pydefect 0.10.1 for the correction"}, "notes": ["Charges from +2 to −2 were calculated, in a supercell of 64 atoms whose images lie 10.6 Å apart. There, at one mean-value k-point, away from Γ, VASP relaxed 17 defect structures with PBEsol, and then, with r²SCAN, the best at each charge that the defect held. A relaxation stops, often at its first step in the second functional, once it is predicted to gain under 4 meV more in the first or 8 meV in the second, and that gain is counted. One that runs out of steps may have up to 50 meV left. The size correction (after Kumagai and Oba) uses a static permittivity of 10.1 to 11.1 by axis, from our DFT code's perturbation theory with r²SCAN. That functional gives this crystal a direct gap of only 0.48 eV, so the permittivity is a rough one, from a coarse k-mesh that avoids the points of high symmetry.", "VASP then ran HSE06 on one of the defect's structures and on the perfect cell, with the atoms held. Those are the states that were stable in r²SCAN or might become so, and the hybrid hasn't tested any other charge. The valence-band top is the perfect cell's highest level, moved by r²SCAN's step from its k-point to the true top, and the gap of 1.6 eV is HSE06's by our DFT code.", "An electron that might trap itself beside it wasn't sought. Only the nearest neighbours are listed, so longer bonds may be left out.", "The remaining notes are on the crystal's structure and ground state.", "The gap of an oxide of Zn, Cd, In or tetravalent Sn in r²SCAN is often half the real one."], "caution": "The crystal's structure or ground state is in some doubt; see the notes after the results.", "values": {"host_band_gap_eV": 1.6, "stable_charges": [0], "transition_levels": []}, "structure": {"cell": {"a": 5.896, "b": 6.891, "c": 5.452}, "sites": [["Cd", "4a", 0.0898, 0.1229, 0], ["Zn", "4a", 0.0765, 0.6266, 0.0028], ["O", "4a", 0.0614, 0.6076, 0.3634], ["O", "4a", 0.1004, 0.1423, 0.4069]], "relaxed_in": "r²SCAN", "starting_structure": "a calculated one from the Alexandria database"}, "ground_state": {"method": "r²SCAN", "program": "our DFT code", "energy_above_hull_meV_per_atom": 41, "magnetic_order": "none"}, "notes_on_the_results": {"notes": ["The defect is neutral at every Fermi level, with no level found in the gap. No positive state was found to be stable in the gap. No negative state was found to be stable in the gap.", "Counting from the valence-band top, the study from r²SCAN's energies, in the same gap, has no level in the gap.", "At a charge of 0, it has 4 O at 2.00 to 2.02 Å, where Cd had 4 O at 2.19 to 2.22 Å.", "The remaining notes are on the crystal's structure and ground state.", "Learned potentials relaxed some other structures of this formula and put them higher, and DFT didn't calculate them, so one may still be lower."], "on_the_method": {"known_error": "This sort of defect wasn't checked systematically, but donors' levels deeper than 0.1 eV were 0.3 eV from measured ones on average, and anion vacancies' 0.5 eV."}}, "run_times": {"this_property": ["Our DFT code, r²SCAN single point (16 atoms, 48 k-points): 11 s on 4 vCPUs (AMD EPYC).", "Our DFT code, HSE06 single point (16 atoms, 90 k-points): 1.8 min on 16 vCPUs (AMD EPYC).", "Our DFT code, r²SCAN single point with band energies (16 atoms, 108 k-points, bands at 4 k-points): 20 s on 4 vCPUs (AMD EPYC).", "Our DFT code, r²SCAN DFPT permittivity and Born charges with their ground state (16 atoms, 32 k-points): 2.6 min on 16 vCPUs (AMD EPYC).", "Our DFT code, r²SCAN DFPT Γ-point phonons with their ground state (16 atoms, 32 k-points): 14 min on 16 vCPUs (AMD EPYC).", "pydefect, finite-size charge corrections, 14 runs: 2 to 3 s each on 4 vCPUs, summing to 30 s.", "Its runs, timed or not, include those on the perfect crystal, and the semilocal search for the defect's structures."]}}